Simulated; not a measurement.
{"formula": "Sc2FeRhGa4", "space_group": "Amm2", "property": "altermagnetism and spin splitting", "method": {"name": "r²SCAN", "program": "dft", "known_error": "Its classing of a given order agreed with a second analysis for all 137 antiferromagnets in our tests, so it is as sure as the calculated order and structure."}, "notes": ["These values belong to the calculated collinear order, which may well not be the real one, and another order would have others.", "The remaining notes are on the crystal's structure and ground state.", "r²SCAN puts the magnetic metals Cr, Fe and Co too low in energy beside many of their compounds, so one that has been made can seem unstable, most of all where that element is among its competing phases.", "r²SCAN can give a metal moments that are too large, or that the real one lacks, and can choose the wrong order."], "caution": "The crystal's structure or ground state is in some doubt; see the notes after the results.", "structure": {"cell": {"a": 6.309, "b": 4.194, "c": 9.851}, "sites": [["Sc", "2a", 0, 0, 0], ["Sc", "2b", 0.5, 0, 0.1628], ["Fe", "2a", 0, 0, 0.29], ["Rh", "2b", 0.5, 0, 0.8795], ["Ga", "4c", 0.1973, 0, 0.712], ["Ga", "4c", 0.2979, 0, 0.4533]], "relaxed_in": "r²SCAN", "starting_structure": "a calculated one from the Open Quantum Materials Database"}, "values": {"is_altermagnet": false, "largest_spin_moment_within_a_sphere_μB": 2.57}, "ground_state": {"method": "r²SCAN", "program": "dft", "energy_above_hull_meV_per_atom": 93, "magnetic_order": "antiferromagnetic"}, "notes_on_the_results": {"notes": ["In the calculated order, spins are opposed in all of the Fe–Fe pairs at 4.19 Å and in half at 5.35 Å. The real crystal's pattern can be another.", "It isn't an altermagnet, since a translation takes one spin's atoms to the other's, which makes the two spins' bands the same at every k-point. None of the orders that were searched is one.", "The remaining notes are on the crystal's structure and ground state.", "In its magnetic order, a distortion strains the crystal by up to 1.3% and shifts atoms by up to 0.07 Å, which is averaged out in the structure that is given."]}}